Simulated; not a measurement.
{"subject": "Diffusion of Cu in place of Si, with one Si vacancy, along the Σ3 (112)[1-10] symmetric tilt boundary of CoSi2 (fluorite)", "series": ["Vacancies, alone or with a guest, diffusing along the Σ3 (112)[1-10] symmetric tilt boundary of CoSi2 (fluorite), in which the moving element changes", "Diffusion of Cu in place of Si, with one Si vacancy, along grain boundaries of CoSi2 (fluorite), in which the boundary changes"], "method": "Plane-wave PAW r²SCAN in our DFT code, at a cutoff of 510 eV, with no spin–orbit coupling, zero-point energy, tunnelling or entropy. The periodic cell has 198 sites and one defect, 9.2 Å from its images. Its size is fixed, as are the atoms at its second boundary, 12.1 Å away. The perfect crystal's cell has 96 sites, and meshes that are about as dense. A learned potential proposed the defect's forms and the hops between them, some of several atoms at once, within about 4.5 Å of the boundary. An optimiser of ours then relaxed on r²SCAN's forces the forms that might be lowest, and the forms and saddles of the lowest routes, aiming at 0.03 eV/Å, on 4 k-points and with a Gaussian smearing of 0.25 eV. Those runs had no spin. It passed by those of the host's hops that the potential, corrected by the case's DFT results, put about 0.3 eV or more under their route's top. Hops in which atoms pass from site to site in a ring round the cell, or that take an antisite about half its width from the rest of the defect, were left out. Each relaxed hop was traced from end to end, in steps that move no atom by more than about 1 Å, so a short one may have no points but its ends and its top. No frequencies were calculated. Each energy is a single point on 24 k-points, with a search for lower electronic states, extrapolated from a smearing of 0.15 eV. There the program solves a few k-points and interpolates to the rest, and the search's trials take a coarser mesh. The other methods are such single points on r²SCAN's deciding structures, on 24 k-points, scaled to their own volume of CoSi2: PBEsol (390 eV, lengths × 0.9993) and RPBE (390 eV, lengths × 1.0144). Lengths, charges and moments are r²SCAN's. A route is a chain of hops that carries Cu on without end, at least partly along the named direction, and its migration barrier is its highest point over that defect's lowest form. A guest and its vacancy or extra atom travel together, within about half the cell's width, so routes on which they part are left out. The perfect crystal's search was also given the hops of a route that a separate search of ours had found. Of the host's atoms only Si was sent from site to site, so forms and routes with antisites weren't sought, though any that turned up count. They could raise or lower the barrier. Each migration barrier counts from the lowest state in its own cell, so where the boundary binds the mover it can have a higher one than the crystal and still carry more.", "known_errors": "In random cases without a gap, a second search, twice as hard and on another potential, changed the easiest direction's value by 0.03 eV on average (2% of the mean value), and by over 0.1 eV in 4 of 32, and the other direction's by 0.02 eV on average (1% of the mean value), and by over 0.1 eV in 3 of 32. In tests, mostly of metals' grain boundaries, a new search in a cell of about twice the area changed the easiest direction's value by 0.15 eV on average (8% of the mean value), and by over 0.1 eV in 7 of 12, and the other direction's by 0.13 eV on average (6% of the mean value), and by over 0.1 eV in 3 of 11. One ordered boundary or interface at 0 K isn't a real one, which is more disordered and has many routes. ", "lab_check": "Too few measurements could be compared to pass or fail our migration barriers in conducting compounds. The mean error of r²SCAN was 1.56 eV for 3 loosely measured activation energies of guests in films of TiN (205% of their size, with all of ours too high). Such measurements disagree widely, and a film may have open gaps between its grains.", "clean_boundary": {"method": "r²SCAN", "crystal": "fluorite", "sigma": 3, "disorientation_deg": 60.0, "energy_J_m2": 0.712, "excess_volume_A": 0.14, "roomiest_hole_radius_A": 2.33, "roomiest_hole_radius_in_the_bulk_A": 2.3, "repeat_in_coincidence_cells": 1, "found_by": "A search of 869 trials on interatomic potentials, ranked by the learned PET-MAD, varied the grains' slide, the boundary's number of atoms and its repeat, at the crystal's composition. r²SCAN relaxed the lowest candidates, and this is the lowest of those that ended soundly, or the simplest that ties with it."}, "doubts": ["Some of these results are doubtful; see the notes after them."], "in_the_perfect_crystal": [{"defect": "Cu in place of Si, with one Si vacancy", "searched": {"PET-MAD": {"starts": 109, "forms": 21, "paths": 71}, "r²SCAN": {"forms": 10, "paths": 5, "further_tops_looked_at": 3}}, "forms": [{"form": "A", "Cu": {"neighbours_A": {"Co": [2.33, 2.33, 2.34, 2.36], "Si": [2.58, 2.65, 2.65, 2.69, 2.71, 2.72]}, "next_atom_beyond_those_A": 3.71, "Voronoi_volume_A3": 13.8, "from_the_nearest_Si_site_A": 0.06, "Bader_charge_e": 0.08}, "emptiest_Si_site_before_it_was_emptied": {"neighbours_A": {"Co": [2.3, 2.3, 2.3, 2.3], "Si": [2.66, 2.66, 2.66, 2.66, 2.66, 2.66]}, "next_atom_beyond_those_A": 3.76, "Voronoi_volume_A3": 13.5}, "nearest_atom_to_that_site_now_A": 2.1, "Cu_to_that_A": 3.71, "over_the_lowest_form_eV": {"r²SCAN": 0.0}}, {"form": "B", "Cu": {"neighbours_A": {"Co": [2.31, 2.31, 2.33, 2.33], "Si": [2.66, 2.66, 2.66, 2.67, 2.68]}, "next_atom_beyond_those_A": 3.72, "Voronoi_volume_A3": 14.5, "from_the_nearest_Si_site_A": 0.01, "Bader_charge_e": 0.05}, "emptiest_Si_site_before_it_was_emptied": {"neighbours_A": {"Co": [2.3, 2.3, 2.3, 2.3], "Si": [2.66, 2.66, 2.66, 2.66, 2.66, 2.66]}, "next_atom_beyond_those_A": 3.76, "Voronoi_volume_A3": 13.5}, "nearest_atom_to_that_site_now_A": 2.15, "Cu_to_that_A": 2.65, "over_the_lowest_form_eV": {"r²SCAN": 0.06}}, {"form": "C", "Cu": {"neighbours_A": {"Co": [2.41, 2.41, 2.41, 2.5], "Si": [2.47, 2.47, 2.47, 2.82, 2.83, 2.83]}, "next_atom_beyond_those_A": 3.57, "Voronoi_volume_A3": 14.0, "from_the_nearest_Si_site_A": 0.29, "Bader_charge_e": 0.04}, "emptiest_Si_site_before_it_was_emptied": {"neighbours_A": {"Co": [2.3, 2.3, 2.3, 2.3], "Si": [2.66, 2.66, 2.66, 2.66, 2.66, 2.66]}, "next_atom_beyond_those_A": 3.76, "Voronoi_volume_A3": 13.5}, "nearest_atom_to_that_site_now_A": 1.81, "Cu_to_that_A": 4.31, "over_the_lowest_form_eV": {"r²SCAN": 0.06}}, {"form": "D", "Cu": {"neighbours_A": {"Si": [2.37, 2.37, 2.39, 2.39, 2.58, 2.69], "Co": [2.65]}, "next_atom_beyond_those_A": 3.24, "Voronoi_volume_A3": 16.1, "from_the_nearest_Si_site_A": 2.0, "Bader_charge_e": -0.24}, "antisites": ["Cu on Co, 2.3 Å from the empty site"], "atoms_between_sites": ["Co"], "element_of_the_empty_site": "Si", "emptiest_Si_site_before_it_was_emptied": {"neighbours_A": {"Co": [2.3, 2.3, 2.3, 2.3], "Si": [2.66, 2.66, 2.66, 2.66, 2.66, 2.66]}, "next_atom_beyond_those_A": 3.76, "Voronoi_volume_A3": 13.5}, "nearest_atom_to_that_site_now_A": 2.03, "Cu_to_that_A": 2.03, "host_atoms_well_off_their_sites": 1, "over_the_lowest_form_eV": {"r²SCAN": 0.14}}], "main_hops": [{"hop": 1, "between_forms": ["B", "D"], "atoms_that_move_A": [["Co", 2.51], ["Cu", 2.0]], "Cu_at_the_top": {"neighbours_A": {"Si": [2.4, 2.4], "Co": [2.44, 2.51, 2.51, 2.53]}, "next_atom_beyond_those_A": 3.06, "Voronoi_volume_A3": 15.8, "Bader_charge_e": -0.03, "moment_muB": -0.0}, "top_over_its_two_ends_eV": {"r²SCAN": [1.28, 1.2]}, "top_over_the_lowest_form_eV": {"r²SCAN": 1.34}}], "lowest_route_in_any_direction": {"hops_in_a_repeat": 10, "repeat_A": 3.76, "highest_hop": 1, "migration_barrier_eV": {"r²SCAN": 1.34, "PBEsol": 1.32, "RPBE": 1.16}}}], "at_the_boundary": [{"defect": "Cu in place of Si, with one Si vacancy", "searched": {"PET-MAD": {"starts": 679, "forms": 348, "paths": 1131}, "r²SCAN": {"forms": 26, "paths": 16, "further_tops_looked_at": 33}}, "forms": [{"form": "A", "Cu": {"height_A": 1.09, "neighbours_A": {"Si": [2.36, 2.41, 2.49, 2.53, 2.6, 2.74], "Co": [2.42, 2.51, 2.52, 2.64, 2.72]}, "next_atom_beyond_those_A": 3.72, "Voronoi_volume_A3": 13.0, "from_the_nearest_Si_site_A": 0.21, "Bader_charge_e": 0.01}, "emptiest_Si_site_before_it_was_emptied": {"height_A": 1.17, "neighbours_A": {"Co": [2.22, 2.31, 2.34, 2.34], "Si": [2.52, 2.56, 2.56, 2.6]}, "next_atom_beyond_those_A": 3.01, "Voronoi_volume_A3": 13.7}, "nearest_atom_to_that_site_now_A": 1.88, "Cu_to_that_A": 4.38, "over_the_lowest_form_eV": {"r²SCAN": 0.0}}, {"form": "B", "Cu": {"height_A": 1.1, "neighbours_A": {"Si": [2.35, 2.44, 2.46, 2.54, 2.64, 2.74], "Co": [2.43, 2.5, 2.56, 2.66, 2.66]}, "next_atom_beyond_those_A": 3.74, "Voronoi_volume_A3": 13.0, "from_the_nearest_Si_site_A": 0.2, "Bader_charge_e": 0.01}, "emptiest_Si_site_before_it_was_emptied": {"height_A": 1.17, "neighbours_A": {"Co": [2.22, 2.31, 2.34, 2.34], "Si": [2.52, 2.56, 2.56, 2.6]}, "next_atom_beyond_those_A": 3.01, "Voronoi_volume_A3": 13.7}, "nearest_atom_to_that_site_now_A": 1.94, "Cu_to_that_A": 4.4, "over_the_lowest_form_eV": {"r²SCAN": 0.02}}, {"form": "C", "Cu": {"height_A": 1.16, "neighbours_A": {"Si": [2.4, 2.41, 2.54, 2.57, 2.64, 2.72], "Co": [2.42, 2.48, 2.49, 2.57, 2.64]}, "next_atom_beyond_those_A": 3.68, "Voronoi_volume_A3": 13.0, "from_the_nearest_Si_site_A": 0.18, "Bader_charge_e": 0.03}, "emptiest_Si_site_before_it_was_emptied": {"height_A": 0.0, "neighbours_A": {"Co": [2.22, 2.25, 2.4], "Si": [2.5, 2.6, 2.6, 2.76, 2.76]}, "next_atom_beyond_those_A": 3.14, "Voronoi_volume_A3": 15.8}, "nearest_atom_to_that_site_now_A": 2.34, "Cu_to_that_A": 4.16, "over_the_lowest_form_eV": {"r²SCAN": 0.79}}, {"form": "D", "Cu": {"height_A": 0.85, "neighbours_A": {"Si": [2.3, 2.59, 2.62, 2.71, 2.75, 2.79], "Co": [2.42, 2.44, 2.48, 2.66]}, "next_atom_beyond_those_A": 3.44, "Voronoi_volume_A3": 14.3, "from_the_nearest_Si_site_A": 0.12, "Bader_charge_e": -0.01}, "emptiest_Si_site_before_it_was_emptied": {"height_A": 0.15, "neighbours_A": {"Co": [2.31, 2.31, 2.36, 2.36, 2.39], "Si": [2.6, 2.6, 2.62, 2.77]}, "next_atom_beyond_those_A": 3.01, "Voronoi_volume_A3": 13.2}, "nearest_atom_to_that_site_now_A": 2.07, "Cu_to_that_A": 3.41, "over_the_lowest_form_eV": {"r²SCAN": 1.01}}, {"form": "E", "Cu": {"height_A": 1.09, "neighbours_A": {"Si": [2.39, 2.45, 2.51, 2.53, 2.54, 2.71], "Co": [2.5, 2.51, 2.64, 2.66, 2.72]}, "next_atom_beyond_those_A": 3.58, "Voronoi_volume_A3": 14.2, "from_the_nearest_Si_site_A": 2.11, "Bader_charge_e": 0.08}, "emptiest_Si_site_before_it_was_emptied": {"height_A": 0.0, "neighbours_A": {"Co": [2.22, 2.25, 2.4], "Si": [2.5, 2.6, 2.6, 2.76, 2.76]}, "next_atom_beyond_those_A": 3.14, "Voronoi_volume_A3": 15.8}, "nearest_atom_to_that_site_now_A": 2.35, "Cu_to_that_A": 2.47, "over_the_lowest_form_eV": {"r²SCAN": 1.13}}, {"form": "F", "Cu": {"height_A": 0.81, "neighbours_A": {"Si": [2.33, 2.45, 2.55, 2.63, 2.73, 2.78, 2.91], "Co": [2.44, 2.47, 2.6, 2.64]}, "next_atom_beyond_those_A": 3.36, "Voronoi_volume_A3": 13.5, "from_the_nearest_Si_site_A": 0.16, "Bader_charge_e": -0.04}, "emptiest_Si_site_before_it_was_emptied": {"height_A": 0.97, "neighbours_A": {"Co": [2.28, 2.29, 2.29, 2.73], "Si": [2.42, 2.7, 2.72, 2.72, 2.76, 2.76]}, "next_atom_beyond_those_A": 3.43, "Voronoi_volume_A3": 14.1}, "nearest_atom_to_that_site_now_A": 2.02, "Cu_to_that_A": 3.76, "host_atoms_well_off_their_sites": 1, "over_the_lowest_form_eV": {"r²SCAN": 1.59}}, {"form": "G", "Cu": {"height_A": 0.07, "neighbours_A": {"Si": [2.34, 2.43, 2.44, 2.53, 2.86, 2.97], "Co": [2.39, 2.43, 2.53, 2.56, 2.59]}, "next_atom_beyond_those_A": 3.32, "Voronoi_volume_A3": 13.0, "from_the_nearest_Si_site_A": 1.83, "Bader_charge_e": -0.0}, "emptiest_Si_site_before_it_was_emptied": {"height_A": 0.97, "neighbours_A": {"Co": [2.28, 2.29, 2.29, 2.73], "Si": [2.42, 2.7, 2.72, 2.72, 2.76, 2.76]}, "next_atom_beyond_those_A": 3.43, "Voronoi_volume_A3": 14.1}, "nearest_atom_to_that_site_now_A": 2.1, "Cu_to_that_A": 2.1, "over_the_lowest_form_eV": {"r²SCAN": 1.67}}], "main_hops": [{"hop": 1, "between_forms": ["one that isn't listed", "one that isn't listed"], "atoms_that_move_A": [["Si", 2.49]], "Si_at_the_top": {"height_A": 1.09, "neighbours_A": {"Co": [2.15, 2.15, 2.39]}, "next_atom_beyond_those_A": 2.69, "Voronoi_volume_A3": 14.6, "Bader_charge_e": 0.59}, "top_over_the_lowest_form_eV": {"r²SCAN": 1.57}}, {"hop": 2, "between_forms": ["E", "C"], "atoms_that_move_A": [["Cu", 2.2]], "Cu_at_the_top": {"height_A": 1.18, "neighbours_A": {"Si": [2.29, 2.32, 2.33], "Co": [2.37, 2.37, 2.39]}, "next_atom_beyond_those_A": 2.87, "Voronoi_volume_A3": 14.7, "Bader_charge_e": -0.06}, "top_over_its_two_ends_eV": {"r²SCAN": [0.54, 0.88]}, "top_over_the_lowest_form_eV": {"r²SCAN": 1.67}}, {"hop": 3, "between_forms": ["G", "D"], "atoms_that_move_A": [["Cu", 2.07]], "Cu_at_the_top": {"height_A": 0.3, "neighbours_A": {"Si": [2.27, 2.38, 2.5, 2.77, 2.8], "Co": [2.33, 2.37, 2.38]}, "next_atom_beyond_those_A": 3.29, "Voronoi_volume_A3": 14.4, "Bader_charge_e": -0.03}, "top_over_its_two_ends_eV": {"r²SCAN": [0.35, 1.01]}, "top_over_the_lowest_form_eV": {"r²SCAN": 2.02}}, {"hop": 4, "between_forms": ["F", "D"], "atoms_that_move_A": [["Si", 2.4]], "Si_at_the_top": {"height_A": 0.41, "neighbours_A": {"Co": [2.21, 2.22, 2.26], "Si": [2.32, 2.48, 2.67]}, "next_atom_beyond_those_A": 2.79, "Voronoi_volume_A3": 14.3, "Bader_charge_e": 0.38}, "top_over_its_two_ends_eV": {"r²SCAN": [0.68, 1.26]}, "top_over_the_lowest_form_eV": {"r²SCAN": 2.27}}], "lowest_route_along_[1-10]": {"hops_in_a_repeat": 8, "repeat_A": {"[1-10]": 3.76, "[11-1]": 0.0}, "highest_hop": 2, "migration_barrier_eV": {"r²SCAN": 1.67, "PBEsol": 1.77, "RPBE": 1.44}}, "lowest_route_along_[11-1]": {"hops_in_a_repeat": 20, "repeat_A": {"[1-10]": 0.0, "[11-1]": 9.21}, "highest_hop": 4, "migration_barrier_eV": {"r²SCAN": 2.27, "PBEsol": 2.35, "RPBE": 2.09}}}], "result": {"in the perfect crystal": {"migration_barrier_eV": {"r²SCAN": 1.34, "PBEsol": 1.32, "RPBE": 1.16}}, "along [1-10]": {"migration_barrier_eV": {"r²SCAN": 1.67, "PBEsol": 1.77, "RPBE": 1.44}}, "along [11-1]": {"migration_barrier_eV": {"r²SCAN": 2.27, "PBEsol": 2.35, "RPBE": 2.09}}, "segregation_energy_eV_negative_if_bound": {"r²SCAN": -1.95, "PBEsol": -2.0, "RPBE": -1.7}, "easiest_top_over_the_lowest_state_in_the_perfect_crystal_eV": {"r²SCAN": -0.27, "PBEsol": -0.23, "RPBE": -0.25}, "easiest_direction_less_the_perfect_crystal_eV": {"r²SCAN": 0.33, "PBEsol": 0.45, "RPBE": 0.28}, "agreement": "The methods agree on the sign. In r²SCAN, PBEsol and RPBE the migration barrier is higher along the boundary. They span 0.17 eV, or 38% of the largest.", "with_the_segregation_energy_counted": {"about": "That difference plus the segregation energy is the change in the activation energy of the flux that this defect carries, while it's dilute and in equilibrium with the perfect crystal. A strongly bound one soon fills its sites, and then gains less. Another defect may carry more.", "easiest_direction_less_the_perfect_crystal_eV": {"r²SCAN": -1.61, "PBEsol": -1.55, "RPBE": -1.42}, "agreement": "The methods agree on the sign. In r²SCAN, PBEsol and RPBE that flux has a lower activation energy along the boundary. They span 0.19 eV, or 12% of the largest."}, "second_code": "On the same structures and the relaxations' k-points, r²SCAN gives the easiest route a migration barrier of 1.67 eV in our DFT code and 1.65 eV in VASP, 1% apart.", "log10_rates": {"about": "The common logarithm of (kT/h) exp(−E/kT), per second, with that migration barrier as E. The prefactor is assumed, and entropies and correlation are left out, so it may be off by a few powers of ten. It's for a defect that is already there.", "at_100_C": {"easiest direction": {"r²SCAN": -9.7, "PBEsol": -11.0, "RPBE": -6.6, "spread": 4.4}, "perfect crystal": {"r²SCAN": -5.2, "PBEsol": -4.9, "RPBE": -2.8, "spread": 2.4}}, "at_400_C": {"easiest direction": {"r²SCAN": 0.6, "PBEsol": -0.1, "RPBE": 2.4, "spread": 2.5}, "perfect crystal": {"r²SCAN": 3.1, "PBEsol": 3.3, "RPBE": 4.5, "spread": 1.4}}}}, "structures": {"of": "Cu in place of Si, with one Si vacancy, at the boundary, relaxed in r²SCAN", "cell_A": [[11.276, 0.0, 0.0], [0.0, 9.2068, 0.0], [0.0, 0.0, 24.1439]], "boundary_at_z_A": 12.07, "symbols": "Co Co Co Co Co Co Co Co Co Si Si Si Si Si Si Si Si Si Si Si Si Si Si Si Si Si Si Co Co Co Co Co Co Co Co Co Co Co Co Co Co Co Co Co Co Co Co Co Co Co Co Co Co Co Co Co Co Co Co Co Co Co Co Co Co Co Co Co Co Co Co Co Co Co Co Co Co Co Co Co Co Co Co Co Si Si Si Si Si Si Si Si Si Si Si Si Si Si Si Si Si Si Si Si Si Si Si Si Si Si Si Si Si Si Si Si Si Si Si Si Si Si Si Si Si Si Si Si Si Si Si Si Si Si Si Si Si Si Si Si Si Si Si Si Si Si Si Si Si Si Si Si Si Si Si Si Si Si Si Si Si Si Si Si Si Si Si Si Si Si Si Si Si Si Si Si Si Si Si Si Si Si Si Si Si Si Si Si Si Si Si Si Si Si Si Si Cu", "lowest_form_A": [[0.94, 4.94, 1.14], [0.94, 4.34, 22.95], [2.82, 7.7, 24.0], [4.7, 4.94, 1.14], [4.7, 4.34, 22.95], [6.58, 7.7, 24.0], [8.46, 4.94, 1.14], [8.46, 4.34, 22.95], [10.34, 7.7, 24.0], [0.94, 2.66, 0.97], [0.94, 7.25, 1.17], [0.94, 2.05, 22.77], [0.94, 6.71, 22.86], [2.82, 5.31, 23.99], [2.82, 0.88, 24.14], [4.7, 2.66, 0.97], [4.7, 7.25, 1.17], [4.7, 2.05, 22.77], [4.7, 6.71, 22.86], [6.58, 5.31, 23.99], [6.58, 0.88, 24.14], [8.46, 2.66, 0.97], [8.46, 7.25, 1.17], [8.46, 2.05, 22.77], [8.46, 6.71, 22.86], [10.34, 5.31, 23.99], [10.34, 0.88, 24.14], [2.82, 1.85, 2.01], [0.94, 8.05, 3.25], [2.82, 4.94, 4.36], [0.94, 1.88, 5.4], [2.82, 8.02, 6.51], [0.95, 4.95, 7.62], [2.84, 1.88, 8.66], [0.93, 8.06, 9.8], [2.85, 5.09, 10.9], [0.86, 1.62, 12.15], [2.78, 4.11, 13.12], [0.94, 7.31, 14.02], [2.81, 1.09, 15.33], [0.94, 4.22, 16.37], [2.82, 7.31, 17.39], [0.94, 1.17, 18.6], [2.82, 4.24, 19.66], [0.94, 7.31, 20.68], [2.82, 1.17, 21.91], [6.58, 1.85, 2.01], [4.7, 8.05, 3.25], [6.58, 4.94, 4.36], [4.7, 1.88, 5.38], [6.58, 8.02, 6.51], [4.7, 4.95, 7.61], [6.58, 1.89, 8.71], [4.71, 8.06, 9.8], [6.56, 4.93, 10.88], [5.06, 1.54, 12.23], [6.59, 3.94, 13.16], [4.71, 7.26, 14.02], [6.57, 1.21, 15.2], [4.68, 4.25, 16.39], [6.58, 7.33, 17.37], [4.71, 1.18, 18.56], [6.58, 4.24, 19.66], [4.7, 7.32, 20.67], [6.58, 1.17, 21.91], [10.34, 1.85, 2.01], [8.46, 8.05, 3.25], [10.34, 4.94, 4.36], [8.46, 1.88, 5.4], [10.34, 8.03, 6.52], [8.46, 4.94, 7.61], [10.34, 1.87, 8.75], [8.46, 8.01, 9.8], [10.34, 4.9, 10.87], [8.29, 1.63, 12.11], [10.37, 4.08, 13.16], [8.44, 7.27, 14.0], [10.32, 1.06, 15.38], [8.46, 4.26, 16.39], [10.33, 7.3, 17.39], [8.43, 1.18, 18.57], [10.34, 4.24, 19.66], [8.46, 7.32, 20.67], [10.33, 1.17, 21.91], [2.82, 8.72, 2.1], [2.82, 4.18, 2.22], [0.94, 1.14, 3.22], [0.94, 5.71, 3.27], [2.82, 2.62, 4.28], [2.82, 7.25, 4.35], [0.95, 8.79, 5.43], [0.94, 4.18, 5.45], [2.83, 1.13, 6.51], [2.82, 5.72, 6.53], [0.94, 2.64, 7.61], [0.95, 7.26, 7.61], [2.82, 8.8, 8.66], [2.83, 4.18, 8.76], [1.0, 1.17, 9.85], [0.96, 5.71, 9.75], [2.83, 7.3, 10.73], [0.98, 4.0, 11.74], [0.93, 8.48, 12.02], [2.82, 6.44, 13.02], [2.94, 1.81, 13.21], [0.93, 0.41, 14.22], [0.94, 4.99, 14.23], [2.83, 8.01, 15.2], [2.82, 3.43, 15.3], [0.94, 6.55, 16.28], [0.94, 1.92, 16.42], [2.82, 0.4, 17.5], [2.8, 5.0, 17.46], [0.94, 8.07, 18.5], [0.94, 3.47, 18.56], [2.82, 6.55, 19.58], [2.83, 1.94, 19.67], [0.94, 0.42, 20.73], [0.94, 5.02, 20.73], [2.82, 8.09, 21.71], [2.82, 3.57, 21.82], [6.58, 8.72, 2.1], [6.58, 4.18, 2.22], [4.7, 1.13, 3.21], [4.7, 5.71, 3.27], [6.58, 2.62, 4.27], [6.58, 7.25, 4.35], [4.7, 8.79, 5.42], [4.7, 4.18, 5.44], [6.58, 1.13, 6.51], [6.58, 5.72, 6.52], [4.71, 2.64, 7.58], [4.7, 7.26, 7.6], [6.58, 8.8, 8.66], [6.58, 4.18, 8.69], [4.68, 1.16, 9.89], [4.7, 5.71, 9.74], [6.57, 7.19, 10.71], [6.6, 2.58, 10.88], [4.68, 3.91, 11.85], [4.81, 8.44, 12.03], [6.57, 6.3, 13.01], [4.72, 0.37, 14.23], [4.7, 4.94, 14.22], [6.58, 8.06, 15.19], [6.57, 3.47, 15.35], [4.7, 6.55, 16.28], [4.7, 1.94, 16.39], [6.57, 0.43, 17.38], [6.57, 5.01, 17.46], [4.7, 8.08, 18.49], [4.7, 3.49, 18.56], [6.58, 6.55, 19.57], [6.57, 1.95, 19.67], [4.7, 0.42, 20.71], [4.7, 5.03, 20.73], [6.58, 8.09, 21.7], [6.58, 3.57, 21.82], [10.34, 8.72, 2.1], [10.34, 4.18, 2.22], [8.46, 1.14, 3.22], [8.46, 5.71, 3.27], [10.34, 2.62, 4.28], [10.34, 7.25, 4.35], [8.46, 8.79, 5.43], [8.46, 4.18, 5.44], [10.34, 1.13, 6.52], [10.35, 5.72, 6.53], [8.46, 2.63, 7.6], [8.46, 7.25, 7.6], [10.34, 8.79, 8.67], [10.35, 4.18, 8.69], [8.44, 1.09, 9.82], [8.46, 5.67, 9.75], [10.34, 7.21, 10.72], [10.28, 2.5, 10.92], [8.45, 4.0, 11.83], [8.35, 8.46, 12.01], [10.34, 6.42, 13.02], [10.24, 1.81, 13.31], [8.42, 0.4, 14.19], [8.46, 4.96, 14.23], [10.32, 8.0, 15.19], [10.33, 3.42, 15.33], [8.45, 6.56, 16.28], [8.44, 1.94, 16.4], [10.33, 0.4, 17.54], [10.34, 5.0, 17.47], [8.45, 8.08, 18.49], [8.45, 3.48, 18.56], [10.33, 6.54, 19.58], [10.32, 1.94, 19.67], [8.45, 0.42, 20.72], [8.46, 5.02, 20.73], [10.34, 8.09, 21.71], [10.34, 3.57, 21.82], [2.88, 2.58, 10.98]], "top_of_the_easiest_route_A": [[0.94, 4.94, 1.14], [0.94, 4.34, 22.95], [2.82, 7.7, 24.0], [4.7, 4.94, 1.14], [4.7, 4.34, 22.95], [6.58, 7.7, 24.0], [8.46, 4.94, 1.14], [8.46, 4.34, 22.95], [10.34, 7.7, 24.0], [0.94, 2.66, 0.97], [0.94, 7.25, 1.17], [0.94, 2.05, 22.77], [0.94, 6.71, 22.86], [2.82, 5.31, 23.99], [2.82, 0.88, 24.14], [4.7, 2.66, 0.97], [4.7, 7.25, 1.17], [4.7, 2.05, 22.77], [4.7, 6.71, 22.86], [6.58, 5.31, 23.99], [6.58, 0.88, 24.14], [8.46, 2.66, 0.97], [8.46, 7.25, 1.17], [8.46, 2.05, 22.77], [8.46, 6.71, 22.86], [10.34, 5.31, 23.99], [10.34, 0.88, 24.14], [2.82, 1.85, 2.0], [0.94, 8.05, 3.25], [2.82, 4.93, 4.35], [0.94, 1.87, 5.34], [2.84, 8.0, 6.51], [0.94, 4.94, 7.6], [2.82, 1.86, 8.56], [0.94, 7.99, 9.73], [2.82, 4.92, 10.89], [0.7, 1.37, 11.96], [2.83, 4.22, 13.14], [0.94, 7.35, 14.14], [2.83, 1.19, 15.26], [0.95, 4.28, 16.4], [2.82, 7.34, 17.42], [0.95, 1.2, 18.58], [2.82, 4.26, 19.67], [0.94, 7.33, 20.69], [2.82, 1.18, 21.91], [6.58, 1.85, 2.0], [4.7, 8.05, 3.25], [6.58, 4.94, 4.35], [4.7, 1.87, 5.34], [6.58, 8.0, 6.53], [4.71, 4.95, 7.61], [6.6, 1.87, 8.59], [4.71, 8.03, 9.88], [6.57, 4.83, 10.9], [4.92, 1.35, 11.95], [6.59, 4.26, 13.25], [4.71, 7.33, 14.11], [6.59, 1.16, 15.36], [4.69, 4.26, 16.42], [6.57, 7.33, 17.44], [4.69, 1.2, 18.59], [6.57, 4.25, 19.68], [4.7, 7.33, 20.69], [6.58, 1.17, 21.91], [10.34, 1.85, 2.0], [8.46, 8.05, 3.25], [10.34, 4.93, 4.35], [8.46, 1.87, 5.34], [10.34, 8.0, 6.51], [8.46, 4.95, 7.62], [10.31, 1.87, 8.58], [8.47, 8.01, 9.87], [10.37, 4.81, 10.9], [8.47, 1.45, 11.92], [10.32, 4.26, 13.25], [8.45, 7.36, 14.09], [10.31, 1.18, 15.37], [8.45, 4.28, 16.45], [10.34, 7.33, 17.43], [8.46, 1.19, 18.62], [10.34, 4.25, 19.67], [8.46, 7.32, 20.69], [10.34, 1.17, 21.91], [2.82, 8.72, 2.1], [2.82, 4.18, 2.21], [0.94, 1.12, 3.19], [0.94, 5.71, 3.27], [2.82, 2.62, 4.25], [2.82, 7.24, 4.34], [0.95, 8.77, 5.42], [0.94, 4.17, 5.42], [2.82, 1.1, 6.44], [2.82, 5.69, 6.53], [0.94, 2.64, 7.53], [0.95, 7.22, 7.59], [2.83, 8.75, 8.65], [2.82, 4.15, 8.71], [0.89, 1.06, 9.62], [0.95, 5.63, 9.78], [2.77, 7.16, 10.73], [0.94, 3.68, 11.99], [0.91, 9.65, 14.16], [2.8, 6.52, 13.08], [2.8, 1.93, 13.11], [0.96, 5.02, 14.23], [2.83, 8.1, 15.25], [2.82, 3.5, 15.3], [0.94, 6.58, 16.32], [0.95, 1.95, 16.38], [2.82, 0.44, 17.45], [2.82, 5.04, 17.48], [0.94, 8.1, 18.51], [0.94, 3.5, 18.56], [2.82, 6.56, 19.59], [2.82, 1.96, 19.68], [0.94, 0.43, 20.72], [0.94, 5.04, 20.74], [2.82, 8.1, 21.72], [2.82, 3.57, 21.83], [6.58, 8.72, 2.09], [6.58, 4.18, 2.21], [4.7, 1.13, 3.19], [4.7, 5.71, 3.27], [6.58, 2.62, 4.25], [6.58, 7.25, 4.36], [4.71, 8.77, 5.42], [4.7, 4.18, 5.43], [6.58, 1.1, 6.43], [6.59, 5.7, 6.52], [4.7, 2.65, 7.52], [4.7, 7.24, 7.64], [6.58, 8.76, 8.67], [6.58, 4.16, 8.68], [4.73, 1.12, 9.6], [4.68, 5.62, 9.79], [6.59, 7.12, 10.71], [6.61, 2.48, 10.77], [4.7, 3.73, 11.96], [4.73, 8.24, 12.12], [6.58, 6.52, 13.06], [6.64, 1.97, 13.28], [4.73, 0.47, 14.18], [4.68, 5.01, 14.26], [6.58, 8.08, 15.28], [6.58, 3.49, 15.37], [4.69, 6.57, 16.34], [4.7, 1.96, 16.41], [6.58, 0.42, 17.51], [6.56, 5.03, 17.5], [4.69, 8.1, 18.52], [4.69, 3.5, 18.58], [6.58, 6.55, 19.61], [6.57, 1.96, 19.69], [4.7, 0.43, 20.72], [4.7, 5.04, 20.74], [6.58, 8.1, 21.72], [6.58, 3.57, 21.84], [10.34, 8.72, 2.1], [10.34, 4.18, 2.21], [8.46, 1.13, 3.18], [8.46, 5.71, 3.27], [10.34, 2.62, 4.25], [10.34, 7.24, 4.34], [8.46, 8.77, 5.42], [8.46, 4.18, 5.43], [10.34, 1.1, 6.43], [10.34, 5.7, 6.51], [8.46, 2.65, 7.51], [8.47, 7.23, 7.63], [10.33, 8.76, 8.65], [10.35, 4.16, 8.68], [8.46, 1.08, 9.62], [8.49, 5.62, 9.8], [10.41, 7.15, 10.74], [10.31, 2.47, 10.76], [8.46, 3.85, 11.96], [8.49, 8.29, 12.09], [10.36, 6.53, 13.07], [10.28, 1.98, 13.3], [8.46, 0.47, 14.2], [8.46, 5.04, 14.3], [10.34, 8.1, 15.26], [10.33, 3.5, 15.37], [8.46, 6.59, 16.34], [8.45, 1.97, 16.45], [10.33, 0.43, 17.51], [10.35, 5.03, 17.49], [8.46, 8.1, 18.52], [8.45, 3.49, 18.6], [10.34, 6.56, 19.6], [10.35, 1.96, 19.68], [8.46, 0.43, 20.74], [8.46, 5.03, 20.74], [10.34, 8.1, 21.72], [10.34, 3.57, 21.83], [2.81, 1.34, 10.9]]}, "notes_on_the_results": {"doubts": ["For Cu in place of Si, with one Si vacancy, in the perfect crystal: its route in any direction passes a form with an atom on another element's site, and such routes weren't sought systematically.", "For Cu in place of Si, with one Si vacancy, in the perfect crystal: the final single point at its highest point in any direction is magnetic, which lowers it by 0.06 eV in r²SCAN, and it wasn't relaxed in that state."]}, "run_times": ["search for forms and paths on the learned potential PET-MAD, 2 runs (95 to 197 atoms): 45 to 15,973 s each on 16 vCPUs (AMD EPYC 9755).", "r²SCAN relaxations of forms, paths and saddles in our DFT code, 21 runs (95 to 197 atoms): 10 to 217 s each on one H100.", "force constants on the learned potential PET-MAD, from which DFT's optimiser starts, 17 runs (95 to 197 atoms): 30 to 662 s each on 8 vCPUs (AMD EPYC, AMD EPYC 9755, Intel Xeon).", "search for forms and paths on the learned potential PET-MAD, 19 runs (95 to 197 atoms): 2 to 5,832 s each on 8 vCPUs (AMD EPYC, AMD EPYC 9755, Intel Xeon).", "r²SCAN single point, with a search for lower electronic states, in our DFT code, 13 runs (95 to 198 atoms): 36 to 62 s each on one H100.", "PBEsol stresses of the perfect crystal, for its lattice, in our DFT code (3 atoms): 6 s on 16 vCPUs (AMD EPYC).", "PBEsol single point, with a search for lower electronic states, in our DFT code, 4 runs (197 atoms): 24 to 27 s each on one H100.", "RPBE stresses of the perfect crystal, for its lattice, in our DFT code (3 atoms): 6 s on 16 vCPUs (AMD EPYC).", "RPBE single point, with a search for lower electronic states, in our DFT code, 4 runs (197 atoms): 25 to 35 s each on one H100.", "PBEsol single point, with a search for lower electronic states, in our DFT code (198 atoms): 27 s on one H200.", "RPBE single point, with a search for lower electronic states, in our DFT code (198 atoms): 28 s on one H200.", "r²SCAN relaxations of forms, paths and saddles in our DFT code, 8 runs (95 atoms): 143 to 1,157 s each on 8 vCPUs (AMD EPYC, AMD EPYC 9755, Intel Xeon).", "r²SCAN single point, with a search for lower electronic states, in our DFT code, 5 runs (95 to 96 atoms): 340 to 787 s each on 8 vCPUs (AMD EPYC, AMD EPYC 9755).", "r²SCAN single point, with a search for lower electronic states, in our DFT code, in which at least one calculation stopped for want of memory (95 atoms): 882 s on 8 vCPUs (AMD EPYC 9755).", "PBEsol single point, with a search for lower electronic states, in our DFT code, 4 runs (95 to 96 atoms): 149 to 309 s each on 8 vCPUs (AMD EPYC, AMD EPYC 9755).", "RPBE single point, with a search for lower electronic states, in our DFT code, 4 runs (95 to 96 atoms): 137 to 431 s each on 8 vCPUs (AMD EPYC, AMD EPYC 9755)."]}